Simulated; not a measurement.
{"series": "on bare TiN(100): Hf(NMe₂)₄ loses one NMe₂ after another, the first as it arrives from the gas", "what_changes": "the number of ligands already lost", "about": "These values are gathered from the members' own records, and the series may have further members that aren't given here. A pair of members is compared in the methods that have both. The methods disagree on it if two put it in opposite orders, each by more than any stated margin, and it's otherwise too close to tell if one is within that margin. Signs are counted likewise. A percentage is null where the mean size is within the margin. Agreement between methods doesn't show that they're right.", "quantities": [{"quantity": "the barrier from the lowest earlier minimum on the surface to the saddle, in eV", "methods_and_checks": [{"for": ["0"], "about": "Plane-wave PAW DFT on slabs in the DFT code, with no zero-point terms. A learned potential proposed the structures, r²SCAN+rVV10 converged them, and any other method is a single point on those. This sort of step missed our check against measurements. Against 10 barriers from the gas to the dissociation of H₂, CH₄ and NH₃ on elemental metals, derived from experiments, r²SCAN+rVV10 was off by 0.34 eV on average (55% of their mean size), and too low in 9. Of 24 differences over 0.3 eV between those cases, r²SCAN+rVV10 had the right sign in 24, and was off by 0.26 eV (35%) on average. Most of the references are for a rigid face, where ours relaxes. That of H₂ on Ru is on the way in from the gas, where ours is a later saddle. No precursor was checked. RPBE has no dispersion term, so can put a state that dispersion binds, as it does a large adsorbed molecule, far too high. The methods' agreement is therefore also counted without it."}, {"for": ["1"], "about": "Plane-wave PAW DFT on slabs in the DFT code, with no zero-point terms. A learned potential proposed the structures, r²SCAN+rVV10 converged them, and any other method is a single point on those. This sort of step hasn't been checked against measurements. Where 17 of our saddles' energies from the gas were set against experiments, mostly for small molecules on silicon and metals, r²SCAN+rVV10 was off by 0.38 eV on average (70% of their mean size), and too low in 16. On the same structures the error was 0.30 eV (55%) in rev-vdW-DF2, 0.28 eV (51%) in RPBE. RPBE has no dispersion term, so can put a state that dispersion binds, as it does a large adsorbed molecule, far too high. The methods' agreement is therefore also counted without it."}], "members": [{"member": "0", "note": "Its own record lists a doubt. The program warned of one of its states in rev-vdW-DF2 and RPBE.", "r²SCAN+rVV10": 1.22, "rev-vdW-DF2": 1.17, "RPBE": 1.29}, {"member": "1", "note": "Its own record lists a doubt. The program warned of one of its states in rev-vdW-DF2 and RPBE.", "r²SCAN+rVV10": 1.77, "rev-vdW-DF2": 1.71, "RPBE": 1.56}], "agreement": {"margin": 0.03, "all methods but RPBE": {"on_each_member's_sign": {"agree": 2, "disagree": 0}, "on_each_pair's_order": {"agree": 1, "disagree": 0}}, "all methods": {"on_each_member's_sign": {"agree": 2, "disagree": 0}, "on_each_pair's_order": {"agree": 1, "disagree": 0}}, "rev-vdW-DF2 against r²SCAN+rVV10": {"on_each_member's_sign": {"agree": 2, "disagree": 0}, "on_each_pair's_order": {"agree": 1, "disagree": 0}, "mean_difference": -0.055, "mean_absolute_difference_as_percent_of_the_mean_size": 3.7, "mean_absolute_difference_in_changes_between_members_as_percent_of_their_mean_size": 1.8}, "RPBE against r²SCAN+rVV10": {"on_each_member's_sign": {"agree": 2, "disagree": 0}, "on_each_pair's_order": {"agree": 1, "disagree": 0}, "mean_difference": -0.07, "mean_absolute_difference_as_percent_of_the_mean_size": 9.4, "mean_absolute_difference_in_changes_between_members_as_percent_of_their_mean_size": 50.9}}}, {"quantity": "the largest rise on the whole way from the reactants to the products, any desorption included, in eV", "methods_and_checks": [{"for": ["0"], "about": "Plane-wave PAW DFT on slabs in the DFT code, with no zero-point terms. A learned potential proposed the structures, r²SCAN+rVV10 converged them, and any other method is a single point on those. This sort of step missed our check against measurements. Against 10 barriers from the gas to the dissociation of H₂, CH₄ and NH₃ on elemental metals, derived from experiments, r²SCAN+rVV10 was off by 0.34 eV on average (55% of their mean size), and too low in 9. Of 24 differences over 0.3 eV between those cases, r²SCAN+rVV10 had the right sign in 24, and was off by 0.26 eV (35%) on average. Most of the references are for a rigid face, where ours relaxes. That of H₂ on Ru is on the way in from the gas, where ours is a later saddle. No precursor was checked. RPBE has no dispersion term, so can put a state that dispersion binds, as it does a large adsorbed molecule, far too high. The methods' agreement is therefore also counted without it."}, {"for": ["1"], "about": "Plane-wave PAW DFT on slabs in the DFT code, with no zero-point terms. A learned potential proposed the structures, r²SCAN+rVV10 converged them, and any other method is a single point on those. This sort of step hasn't been checked against measurements. Where 17 of our saddles' energies from the gas were set against experiments, mostly for small molecules on silicon and metals, r²SCAN+rVV10 was off by 0.38 eV on average (70% of their mean size), and too low in 16. On the same structures the error was 0.30 eV (55%) in rev-vdW-DF2, 0.28 eV (51%) in RPBE. RPBE has no dispersion term, so can put a state that dispersion binds, as it does a large adsorbed molecule, far too high. The methods' agreement is therefore also counted without it."}], "members": [{"member": "0", "note": "Its own record lists a doubt. The program warned of one of its states in rev-vdW-DF2 and RPBE.", "r²SCAN+rVV10": 1.22, "rev-vdW-DF2": 1.17, "RPBE": 1.97}, {"member": "1", "note": "Its own record lists a doubt. The program warned of one of its states in rev-vdW-DF2 and RPBE.", "r²SCAN+rVV10": 1.77, "rev-vdW-DF2": 1.71, "RPBE": 1.56}], "agreement": {"margin": 0.03, "all methods but RPBE": {"on_each_member's_sign": {"agree": 2, "disagree": 0}, "on_each_pair's_order": {"agree": 1, "disagree": 0}}, "all methods": {"on_each_member's_sign": {"agree": 2, "disagree": 0}, "on_each_pair's_order": {"agree": 0, "disagree": 1}}, "rev-vdW-DF2 against r²SCAN+rVV10": {"on_each_member's_sign": {"agree": 2, "disagree": 0}, "on_each_pair's_order": {"agree": 1, "disagree": 0}, "mean_difference": -0.055, "mean_absolute_difference_as_percent_of_the_mean_size": 3.7, "mean_absolute_difference_in_changes_between_members_as_percent_of_their_mean_size": 1.8}, "RPBE against r²SCAN+rVV10": {"on_each_member's_sign": {"agree": 2, "disagree": 0}, "on_each_pair's_order": {"agree": 0, "disagree": 1}, "mean_difference": 0.27, "mean_absolute_difference_as_percent_of_the_mean_size": 32.1, "mean_absolute_difference_in_changes_between_members_as_percent_of_their_mean_size": 174.5}}}]}